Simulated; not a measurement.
{"formula": "Ti3NbO8", "space_group": "Cmc2_1", "property": "effective masses", "method": {"name": "r²SCAN+U without spin–orbit coupling or phonons, as the bare bands' conductivity masses, averaged over each edge's carriers at 300 K", "program": "The DFT code and BoltzTraP2 26.3.1"}, "notes": ["A carrier's mass is the harmonic mean over directions.", "The distance to the next band is the least at one k-point, among the states within 0.1 eV of the edge.", "The moments are held in their order, which a real crystal may have lost at 300 K. Another order, even of nearly the same energy, can halve or double a heavy mass.", "These masses can depend strongly on the U, and with the same U two codes differed by a quarter in one of our tests. Real carriers in such a crystal may hop as small polarons, which are left out.", "Coordinates of k are in the reciprocal axes of the conventional cell.", "The remaining notes are on the crystal's structure and ground state.", "r²SCAN+U can choose the wrong magnetic order, or give one to a crystal that really has none."], "caution": "Some of these results are doubtful; see the notes after them.", "structure": {"cell": {"a": 5.932, "b": 10.398, "c": 9.249}, "sites": [["Ti", "4a", 0, 0.1716, 0], ["Ti", "8b", 0.2386, 0.4224, 0.0013], ["Nb", "4a", 0, 0.3232, 0.2812], ["O", "4a", 0, 0.0062, 0.0927], ["O", "4a", 0, 0.1678, 0.388], ["O", "4a", 0, 0.3319, 0.8919], ["O", "4a", 0, 0.4764, 0.131], ["O", "8b", 0.2153, 0.2639, 0.1238], ["O", "8b", 0.2414, 0.4104, 0.3891]], "relaxed_in": "r²SCAN+U (U = 1.4 eV on Ti)", "starting_structure": "a calculated one from the Alexandria database"}, "values": {"electron_mass_mₑ": 5.3, "electron_masses_by_direction_mₑ": {"along c": 4.3, "along b": 4.8, "along a": 8.1}, "electron_density_of_states_mass_mₑ": 7.8, "effective_density_of_conduction_states_at_300_K_per_cm3": 5.5e+20, "conduction_bottom_at": "Γ", "distance_to_the_next_conduction_band_of_its_spin_eV": 0.05, "hole_mass_mₑ": 2.6, "hole_masses_by_direction_mₑ": {"along a": 1.6, "along b": 2.2, "along c": 22}, "hole_density_of_states_mass_mₑ": 4.5, "effective_density_of_valence_states_at_300_K_per_cm3": 2.4e+20, "valence_top_at": "near k = (0.33, 1, 0.49)", "distance_to_the_next_valence_band_of_its_spin_eV": 2.95}, "ground_state": {"method": "r²SCAN+U", "program": "dft", "energy_above_hull_meV_per_atom": 103, "magnetic_order": "antiferromagnetic", "kind_of_order_is_decided_in_this_method": false}, "notes_on_the_results": {"notes": ["The gap of these bands, 0.49 eV, is well under HSE06's, 0.96, so their edges may be other states than the real ones, or have other shapes.", "The remaining notes are on the crystal's structure and ground state.", "The crystal's relaxation began in space group P6_3mc with 24 atoms in the primitive cell, and didn't keep that symmetry.", "Another structure of this formula, one from the Materials Project in space group C2/m, lies 95 meV per atom below the crystal.", "The magnetic order is undecided, since the lowest states are too close to rank with confidence.", "The gap depends on the order: in r²SCAN+U and on the same k-points, another state, with a net moment of 1.0 μB per formula unit, has a gap that is 0.21 eV narrower.", "Where a spin is spread over several atoms, as here, the gap in r²SCAN+U was mostly from a tenth to nearly all of HSE06's in our tests."], "on_the_method": {"known_error": "We have no test on magnets or on bands as narrow as its electrons', whose masses depend strongly on the functional and the U, and whose real carriers often hop as small polarons."}}, "run_times": {"this_property": ["r²SCAN+U single point with band energies, 6 runs (24 atoms, 128 k-points, spin-polarised): from 40 s (bands at 2 k-points) to 4.3 min (bands at 320 k-points) on 16 vCPUs (Intel Xeon), summing to 14 min.", "BoltzTraP2, band interpolation and Boltzmann transport (24 atoms, 10 bands, 563 irreducible k-points): 11 s on 4 vCPUs (AMD EPYC).", "Together these used 3.8 vCPU-hours."]}}